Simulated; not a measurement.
{"material": "amorphous SiO₂/largely crystalline HfO₂ with an oxide layer of 75% Tl and 25% Lu", "family": "dipole layers between amorphous silica and largely crystalline hafnia", "design": {"dopant": "Tl", "codopant": "Lu", "share": 25}, "added_cations_1e14_per_cm2": {"Lu": 1.81, "Tl": 5.44}, "method": "Learned potentials made this structure. NEP89 quenched the two films, and PET-MAD relaxed them, and then, with every mass set to 25 u, melted the middle of the stack at 5000 K, held it at 3200 K for 4.5 ps, cooled it to 1400 K in 9 ps and then to 100 K, and relaxed it. r²SCAN at 500 eV (PAW, Γ point, dipole correction) then relaxed it for up to 12 steps, towards 0.12 eV/Å. Atoms tagged 0 stayed where the potentials put them, and those tagged 2 moved as one body. The undoped stacks' and crystalline oxides' values were calculated beforehand in the DFT code, with the same PAW files. A threshold shift is the vacuum step of a blank, which is the same stack with a layer of HfO₂, less this stack's.", "check_against_measurements": "This method missed its check: for six elements, differences between mean shifts were 0.32 V off, where 0.25 was allowed and predicting no change gives 0.44. That supports a large change's direction, and not its size. The other quantities are unchecked. No measured shift was compared for Lu. No measured shift was compared for Tl.", "limits": "There is no silicon channel, gate metal or fixed charge, and the layer was put at the interface by hand. The potentials have no explicit long-range electrostatics. PET-MAD's energies favour large dipoles more than r²SCAN's do, so it probably exaggerates differences between layers. The slab's free faces can set its gap. The melt's height is fixed by an assumed volume for each oxide, which the added thickness mostly repeats.", "note": "This is one small glass. Its step scatters from glass to glass by 0.6 to 1.2 V, depending on the layer, so only the mean of many is a prediction. A state's shares are as the DFT code divides it among the atoms, and another division would give other shares.", "zero_of_the_shifts": "The blank only adds HfO₂ to HfO₂, which should shift nothing, yet its vacuum step lies 0.26 ± 0.05 V from that of the stack with no layer, for an unknown cause. So the zero of these shifts is unsure by about that much, and those from the blank were mostly more negative than the measured ones.", "threshold_shift_of_all_cells_V": {"mean": -0.872, "standard_error": 0.071, "cells": 125, "mean_from_the_stack_with_no_layer": -0.607}, "r2SCAN": {"vacuum_step_hafnia_less_silica_eV": -1.353, "slab_gap_eV": 3.51, "highest_filled_state_shares": {"Si": 0.04, "O": 0.7, "Hf": 0.0, "Tl": 0.26, "Lu": 0.01}, "lowest_empty_state_shares": {"Si": 0.01, "O": 0.41, "Hf": 0.17, "Tl": 0.37, "Lu": 0.04}, "threshold_shift_V": -0.622, "largest_force_left_eV_per_angstrom": 0.106, "dopants": {"Lu": {"effective_coordination_number": 4.1, "oxygen_bond_angstrom": 2.133, "share_of_its_oxygens_on_Si": 0.56, "share_of_its_oxygens_on_Hf": 0.56}, "Tl": {"effective_coordination_number": 3.49, "oxygen_bond_angstrom": 2.586, "share_of_its_oxygens_on_Si": 0.5, "share_of_its_oxygens_on_Hf": 0.65}}, "Si_O_Si_bridges": 44, "oxygens_on_one_Si": 8, "O_O_bonds": 0}, "structure_from_the_learned_potentials": {"cell_angstrom": [10.5, 10.5, 29.0], "elements": "Si Si O O O Si O Si Si O O Si O O Si O O O O O O Si O O Si Si Si Si O O O Si O O O O Si O Si O O O O O Si O O O Si O O Si O Si O O Si O O O Si O Si O O O O O Si O Si O O O O Hf O Hf O Hf O O Hf O Hf Hf O O Hf O O O Hf O Hf O Hf O O O Hf O Hf O Hf Hf O Hf O O O O O O O O O O O O Hf O O O O Hf Hf O O Hf O O O Hf Hf Hf O Hf O O Hf O O O O O Tl Tl Tl O O Lu Tl O Tl Tl Lu O", "tags": "01101100010001111011011010111101100111011111110010010011101000001100010021211111222212222112121221111122111221211121212122121212122221222111221111111111111111", "positions_angstrom": [[5.265, 9.789, 6.198], [7.546, 5.766, 9.207], [3.045, 7.663, 12.274], [4.364, 3.748, 6.603], [8.548, 5.129, 10.309], [1.352, 2.678, 15.75], [2.082, 4.79, 7.254], [4.171, 7.804, 8.212], [0.012, 1.104, 6.925], [4.392, 9.815, 11.566], [4.382, 6.175, 7.931], [0.307, 8.926, 5.934], [2.952, 1.602, 7.408], [7.988, 1.552, 14.977], [9.62, 8.28, 11.349], [5.716, 2.318, 13.503], [8.382, 7.361, 11.96], [5.263, 8.869, 7.576], [10.198, 3.131, 11.096], [9.422, 9.767, 11.99], [6.665, 4.502, 8.724], [4.272, 8.206, 11.389], [1.843, 2.938, 9.13], [0.81, 10.486, 6.037], [7.856, 10.143, 12.3], [8.231, 9.89, 6.17], [1.745, 8.514, 12.763], [6.953, 7.76, 11.28], [4.13, 4.172, 12.913], [2.581, 1.997, 14.937], [0.596, 0.721, 8.423], [7.321, 2.142, 13.513], [0.043, 2.724, 14.739], [3.448, 6.298, 5.562], [4.139, 8.991, 5.272], [7.059, 9.381, 11.079], [3.146, 0.338, 11.444], [8.091, 2.667, 9.509], [2.056, 1.378, 8.741], [1.954, 10.097, 12.298], [9.474, 8.228, 9.744], [1.582, 8.362, 14.35], [6.699, 6.95, 9.914], [2.057, 4.124, 16.142], [9.358, 3.746, 9.924], [8.851, 3.817, 16.364], [1.498, 8.148, 5.143], [10.365, 4.466, 8.73], [8.971, 2.949, 15.058], [6.758, 9.815, 5.512], [2.825, 8.132, 7.353], [6.492, 3.073, 9.456], [8.307, 6.558, 8.023], [2.994, 7.885, 5.746], [4.037, 7.945, 9.81], [2.73, 0.485, 9.89], [4.798, 2.911, 12.205], [8.932, 0.849, 6.562], [0.542, 7.789, 11.912], [9.318, 9.075, 5.244], [3.603, 5.219, 6.823], [0.397, 2.699, 6.815], [4.455, 2.186, 7.21], [5.073, 0.924, 6.373], [5.819, 3.136, 10.962], [8.177, 3.539, 13.73], [5.297, 2.321, 8.609], [10.45, 8.149, 7.352], [1.056, 3.74, 7.923], [5.566, 7.498, 12.076], [9.045, 8.014, 8.181], [8.076, 9.159, 7.604], [2.05, 5.723, 23.798], [3.819, 2.206, 18.067], [9.045, 5.723, 23.794], [9.106, 8.596, 18.41], [0.42, 7.359, 18.099], [3.801, 6.031, 19.749], [0.397, 9.884, 18.232], [7.282, 0.82, 19.651], [9.039, 2.914, 23.854], [2.044, 0.473, 23.804], [0.296, 1.765, 23.432], [0.3, 0.511, 21.848], [8.868, 3.556, 18.416], [9.052, 9.602, 22.334], [9.05, 0.474, 23.805], [0.296, 3.237, 22.045], [3.798, 7.013, 23.43], [9.019, 8.675, 16.368], [7.295, 10.062, 18.073], [5.547, 8.163, 23.857], [7.271, 6.13, 19.78], [5.543, 0.472, 23.79], [2.056, 8.585, 18.652], [7.305, 0.506, 21.848], [2.048, 4.35, 22.326], [8.968, 4.635, 20.187], [2.063, 4.621, 20.172], [1.947, 1.915, 19.756], [5.516, 3.448, 18.376], [5.573, 9.907, 20.1], [9.043, 4.348, 22.328], [7.283, 5.759, 21.848], [0.31, 5.973, 19.732], [3.798, 0.843, 19.696], [0.257, 4.496, 18.329], [5.54, 4.353, 22.33], [2.05, 2.915, 23.855], [9.12, 7.135, 19.905], [2.047, 8.165, 23.856], [9.254, 1.909, 19.57], [3.701, 9.962, 18.209], [5.52, 1.919, 19.912], [7.302, 8.483, 22.045], [7.243, 4.839, 18.236], [5.543, 5.721, 23.808], [9.027, 9.895, 20.131], [3.785, 0.504, 21.843], [2.068, 9.871, 20.231], [5.548, 9.594, 22.327], [5.54, 2.913, 23.855], [5.488, 7.19, 19.95], [3.798, 8.48, 22.037], [5.61, 8.673, 16.349], [3.792, 1.764, 23.424], [2.122, 3.487, 18.38], [3.794, 3.227, 22.029], [5.53, 4.649, 20.16], [7.297, 7.012, 23.432], [0.3, 8.483, 22.035], [0.302, 5.76, 21.843], [7.29, 3.233, 22.035], [0.324, 0.681, 19.755], [0.3, 7.017, 23.426], [2.049, 9.601, 22.328], [3.802, 5.756, 21.846], [5.51, 8.618, 18.424], [3.765, 4.734, 18.237], [3.717, 7.455, 18.121], [7.293, 1.767, 23.426], [9.052, 8.163, 23.857], [5.468, 3.742, 16.317], [7.293, 7.537, 18.265], [0.942, 2.101, 17.204], [7.24, 2.279, 18.172], [1.029, 4.426, 12.35], [0.241, 10.231, 15.178], [4.025, 7.185, 15.36], [3.642, 1.791, 11.935], [2.039, 7.158, 20.063], [7.349, 9.767, 15.806], [7.051, 5.677, 15.83], [7.74, 1.264, 12.245], [4.418, 0.699, 16.048], [0.026, 6.568, 15.556], [3.9, 3.754, 14.987], [7.354, 9.648, 13.73]]}, "structure_after_r2SCAN": {"cell_angstrom": [10.5, 10.5, 29.0], "elements": "Si Si O O O Si O Si Si O O Si O O Si O O O O O O Si O O Si Si Si Si O O O Si O O O O Si O Si O O O O O Si O O O Si O O Si O Si O O Si O O O Si O Si O O O O O Si O Si O O O O Hf O Hf O Hf O O Hf O Hf Hf O O Hf O O O Hf O Hf O Hf O O O Hf O Hf O Hf Hf O Hf O O O O O O O O O O O O Hf O O O O Hf Hf O O Hf O O O Hf Hf Hf O Hf O O Hf O O O O O Tl Tl Tl O O Lu Tl O Tl Tl Lu O", "tags": "01101100010001111011011010111101100111011111110010010011101000001100010021211111222212222112121221111122111221211121212122121212122221222111221111111111111111", "positions_angstrom": [[5.265, 9.789, 6.198], [7.537, 5.771, 9.206], [2.975, 7.8, 12.264], [4.364, 3.748, 6.603], [8.542, 5.134, 10.305], [1.106, 3.291, 15.563], [2.082, 4.79, 7.254], [4.171, 7.804, 8.212], [0.012, 1.104, 6.925], [4.362, 9.912, 11.59], [4.382, 6.175, 7.931], [0.307, 8.926, 5.934], [2.952, 1.602, 7.408], [7.933, 1.897, 14.719], [9.566, 8.378, 11.338], [5.676, 2.392, 13.335], [8.317, 7.48, 11.951], [5.263, 8.869, 7.576], [10.18, 3.14, 11.083], [9.332, 9.894, 11.882], [6.665, 4.502, 8.724], [4.226, 8.304, 11.384], [1.84, 2.938, 9.132], [0.81, 10.486, 6.037], [7.763, 10.312, 12.092], [8.231, 9.89, 6.17], [1.692, 8.676, 12.773], [6.903, 7.842, 11.221], [4.096, 4.359, 12.704], [2.407, 2.704, 14.788], [0.596, 0.721, 8.423], [7.274, 2.361, 13.206], [-0.147, 3.187, 14.498], [3.448, 6.298, 5.562], [4.139, 8.991, 5.272], [7.008, 9.45, 10.907], [3.122, 0.434, 11.426], [8.092, 2.671, 9.469], [2.056, 1.378, 8.741], [1.907, 10.24, 12.273], [9.478, 8.236, 9.737], [1.545, 8.613, 14.366], [6.672, 6.946, 9.907], [1.658, 4.808, 15.903], [9.342, 3.748, 9.904], [8.559, 4.309, 16.018], [1.498, 8.148, 5.143], [10.365, 4.466, 8.73], [8.771, 3.381, 14.763], [6.758, 9.815, 5.512], [2.825, 8.132, 7.353], [6.492, 3.078, 9.433], [8.307, 6.558, 8.023], [2.994, 7.885, 5.746], [4.021, 8.002, 9.806], [2.752, 0.485, 9.861], [4.727, 3.025, 12.125], [8.932, 0.849, 6.562], [0.466, 7.931, 11.983], [9.318, 9.075, 5.244], [3.603, 5.219, 6.823], [0.397, 2.699, 6.815], [4.455, 2.186, 7.21], [5.073, 0.924, 6.373], [5.797, 3.206, 10.911], [8.011, 3.827, 13.365], [5.297, 2.321, 8.609], [10.45, 8.149, 7.352], [1.056, 3.74, 7.923], [5.532, 7.607, 12.052], [9.045, 8.014, 8.181], [8.076, 9.159, 7.604], [1.716, 6.552, 23.501], [3.481, 2.996, 17.81], [8.712, 6.552, 23.497], [8.795, 9.367, 18.164], [0.107, 8.115, 17.831], [3.468, 6.824, 19.452], [0.067, 10.647, 17.961], [6.958, 1.602, 19.355], [8.705, 3.743, 23.557], [1.71, 1.302, 23.507], [-0.037, 2.594, 23.135], [-0.034, 1.34, 21.551], [8.533, 4.321, 18.102], [8.718, 10.431, 22.037], [8.716, 1.303, 23.509], [-0.038, 4.066, 21.749], [3.464, 7.842, 23.133], [8.762, 9.371, 16.13], [6.957, 10.829, 17.777], [5.213, 8.992, 23.56], [6.945, 6.897, 19.464], [5.209, 1.302, 23.493], [1.728, 9.373, 18.386], [6.971, 1.335, 21.551], [1.714, 5.18, 22.03], [8.622, 5.427, 19.877], [1.734, 5.434, 19.871], [1.625, 2.732, 19.521], [5.187, 4.215, 18.089], [5.257, 10.718, 19.824], [8.709, 5.177, 22.031], [6.95, 6.588, 21.551], [-0.023, 6.758, 19.438], [3.467, 1.64, 19.412], [-0.086, 5.269, 18.026], [5.206, 5.182, 22.034], [1.716, 3.744, 23.558], [8.798, 7.923, 19.64], [1.714, 8.994, 23.559], [8.93, 2.707, 19.268], [3.379, 10.732, 17.952], [5.192, 2.719, 19.623], [6.968, 9.312, 21.748], [6.933, 5.616, 17.877], [5.209, 6.55, 23.512], [8.696, 10.71, 19.842], [3.452, 1.333, 21.546], [1.73, 10.687, 19.94], [5.214, 10.424, 22.03], [5.206, 3.742, 23.558], [5.152, 7.981, 19.663], [3.465, 9.309, 21.74], [5.246, 9.333, 16.106], [3.458, 2.593, 23.127], [1.796, 4.271, 18.118], [3.461, 4.056, 21.732], [5.212, 5.452, 19.845], [6.963, 7.842, 23.135], [-0.034, 9.312, 21.738], [-0.032, 6.59, 21.546], [6.956, 4.062, 21.738], [0.012, 1.498, 19.445], [-0.034, 7.846, 23.129], [1.715, 10.43, 22.032], [3.468, 6.586, 21.549], [5.186, 9.408, 18.175], [3.436, 5.526, 17.923], [3.373, 8.222, 17.839], [6.959, 2.596, 23.129], [8.719, 8.992, 23.561], [5.12, 4.408, 15.999], [6.973, 8.326, 18.004], [0.658, 2.766, 17.022], [6.901, 3.054, 17.894], [1.071, 4.52, 12.144], [0.149, 10.678, 15.014], [3.821, 7.68, 15.397], [3.556, 1.918, 11.873], [1.713, 7.964, 19.799], [7.04, 10.322, 15.542], [6.82, 6.203, 15.339], [7.722, 1.436, 11.982], [4.261, 1.481, 15.777], [-0.283, 7.071, 15.419], [3.54, 4.602, 14.725], [7.166, 9.928, 13.513]]}, "run_times": ["melt and quench of 2 cells with the learned potential PET-MAD, 64 runs (158 atoms): 1,978 to 5,809 s each on 4 vCPUs (AMD EPYC, Intel Xeon).", "r²SCAN relaxation, 126 runs (158 atoms): 113 to 1,008 s each on 16 vCPUs (AMD EPYC, Intel Xeon).", "HSE06 single point, 3 runs (158 atoms): 393 to 486 s each on 16 vCPUs (AMD EPYC)."]}